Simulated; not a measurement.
{"formula": "GaP", "space_group": "F-43m", "property": "a dopant's or impurity's charge states, levels and formation energy", "of": {"defect": "Zn on Ga's site"}, "series": ["Guests on Ga's site in GaP (F-43m)", "Zn on Ga's site in different crystals"], "results": {"r²SCAN": {"method": {"name": "r²SCAN supercell at one k-point, searched from several starting structures in PBEsol, corrected for its size, and set against HSE06's band edges, with the energies of the states that are stable or nearly so from a larger supercell of 128 atoms", "program": "VASP 6.6.1 for the supercells and the alignment of the band edges, and our DFT code for the host's permittivities, gap in HSE06 and competing phases, with our own scripts for the search, the relaxations and the size correction", "known_error": "As it's run here, 23 levels of single acceptors were 0.20 eV from measured ones on average, or 48% of their mean depth, and mostly too deep. It gave no value for 1 more, which may be the harder ones. The tests of the method as it's run here weren't blind: the calculation, and our rules for which values count, were refined after results on those cases had been seen, though nothing was fitted to them. With earlier builds and no larger supercell, a blind test missed our pass mark on 15 acceptors, whose depths were 0.20 eV from measured ones on average (75% of the mean depth), and mostly too large. Formation energies were checked only for 8 interstitial 3d metals in Si, and were 0.43 eV (16%) from measured ones on average, and mostly too low.", "formation_energies": "They are VASP's, all lowered by 0.01 eV, which is our DFT code's difference from it on single points at a charge of −1, each with its own elements. That is because VASP's PAW files here are lighter."}, "values": {"host_band_gap_in_HSE06_eV": 2.26, "stable_charges": [0, -1], "transition_levels": [{"charges": "0/-1", "rests_on": "a hydrogen-like model with r²SCAN's band mass", "above_valence_band_eV": 0.06, "below_conduction_band_eV": 2.2, "kind": "shallow acceptor"}], "formation_energy_with_fermi_level_at_valence_band_top_eV": {"0": 0.9, "-1": 0.95}, "formation_energy_with_fermi_level_in_mid_gap_eV": -0.17, "growth_for_these_energies": {"favours_the_defect": "most", "chemical_potentials_from_elements_at_0_K_eV": {"Zn": -0.2, "Ga": -0.65}, "in_equilibrium_with": ["solid Zn₃P₂ from the Materials Project", "solid ZnP₂ from the Materials Project"]}}, "bader_charges": {"method": "Bader's partition of r²SCAN's density in our DFT code, on VASP's structures and spins, in units of e. They are usually much smaller than formal charges.", "by_the_cell's_charge": {"−1": {"guest": 0.65, "atom_that_it_replaces": 0.92, "nearest_neighbours": [{"element": "P", "count": 4, "mean_charge": -0.93, "in_the_perfect_crystal": -0.92}]}}}, "second_code": {"method": "Our DFT code repeated the stable states in r²SCAN as single points on VASP's structures and spins, with its own PAW files and its own energies of the elements. It then searched each for a lower electronic state, with the spin free and the atoms held. The structures, the band edges, any change in a larger supercell and any hydrogen-like estimate are taken from the first calculation, so those aren't checked.", "formation_energy_from_the_elements_in_mid_gap": {"VASP_eV": 0.29, "dft_eV": 0.28, "difference_as_percent": -4.8}, "search_by_charge": {"−1": "It found no state more than 0.05 eV lower."}}}, "HSE06": {"method": {"name": "HSE06 supercell at one k-point, with the atoms relaxed from where r²SCAN left them after a search in PBEsol, and corrected for its size, with r²SCAN's changes of energy in a larger supercell of 128 atoms", "program": "Our DFT code, after the semilocal runs in VASP 6.6.1, with our own scripts for the search, the relaxations and the size correction", "known_error": "As it's run here, 22 levels of single acceptors were 0.12 eV from measured ones on average, or 29% of their mean depth. It gave no value for 2 more, which may be the harder ones. The tests of the method as it's run here weren't blind: the calculation, and our rules for which values count, were refined after results on those cases had been seen, though nothing was fitted to them."}, "values": {"host_band_gap_eV": 2.26, "stable_charges": [0, -1], "transition_levels": [{"charges": "0/-1", "rests_on": "a hydrogen-like model with r²SCAN's band mass", "above_valence_band_eV": 0.06, "below_conduction_band_eV": 2.2, "kind": "shallow acceptor"}]}}, "DD-RSH-CAM": {"method": {"name": "DD-RSH-CAM supercell at one k-point, with the atoms relaxed from where r²SCAN left them after a search in PBEsol, and corrected for its size, with r²SCAN's changes of energy in a larger supercell of 128 atoms", "program": "Our DFT code, after the semilocal runs in VASP 6.6.1, with our own scripts for the search, the relaxations and the size correction", "known_error": "As it's run here, 20 levels of single acceptors were 0.53 eV from measured ones on average, or 122% of their mean depth, and mostly too deep. We count that as a miss. It gave no value for 4 more, which may be the harder ones. The tests of the method as it's run here weren't blind: the calculation, and our rules for which values count, were refined after results on those cases had been seen, though nothing was fitted to them."}, "values": {"host_band_gap_eV": 2.31, "stable_charges": [0, -1], "transition_levels": [{"charges": "0/-1", "rests_on": "a hydrogen-like model with r²SCAN's band mass", "above_valence_band_eV": 0.06, "below_conduction_band_eV": 2.25, "kind": "shallow acceptor"}]}}}, "agreement": "The functionals r²SCAN, HSE06 and DD-RSH-CAM agree that this defect can turn negative (an acceptor level), and that it is stable at a charge of 0 and −1. A level counts here however deep it is, and needn't dope the crystal. The one level that can be compared is (0/−1): r²SCAN, HSE06 and DD-RSH-CAM make it shallow by the same hydrogen-like model, and differ by under 1% of the gap. These results aren't independent: the hybrids start from r²SCAN's structures and spins, or from each other's, and try no other charge, and r²SCAN takes HSE06's band edges.", "formation_energy_from_the_elements_in_mid_gap": {"about": "The guest comes from its element at 0 K, and any atom that it replaces returns to its own, so no compound limits their chemical potentials. The Fermi level is in the middle of HSE06's gap, and each method has its own lowest charge there. The elements have r²SCAN's structures and magnetic orders in each method, but for weak moments and moves worth under 0.05 eV, and any change that r²SCAN found in a larger supercell is added in each. Unless it's noted otherwise, the r²SCAN and rev-vdW-DF2 values are VASP's, shifted by our DFT code's difference from it on single points in r²SCAN. The HSE06 value comes from the same code and supercells as its levels, with no dispersion forces. The rev-vdW-DF2 value comes from single points in VASP on r²SCAN's structures and spins, at each charge within 0.5 eV of the lowest in r²SCAN. HSE06's and rev-vdW-DF2's formation energies haven't been checked against measurements.", "r²SCAN": {"program": "VASP, shifted towards our DFT code", "charge": -1, "energy_eV": 0.28}, "HSE06": {"program": "our DFT code", "charge": -1, "energy_eV": 0.35, "by_charge_with_fermi_level_at_valence_band_top_eV": {"−1": 1.48}}, "rev-vdW-DF2": {"program": "VASP, shifted towards our DFT code", "charge": -1, "energy_eV": 0.21}, "agreement": {"on_the_sign": "they agree", "spread_eV": 0.14, "spread_as_percent_of_the_mean_size": 50}}, "explaining_quantities": {"about": "These are for the first supercell, and the charges that came out stable, except those whose energy is only an estimate. Each functional relaxes from the last one's structure, and stops once it's predicted to gain under 8 meV more (16 in r²SCAN, after its first step), so distances may be a few hundredths of an Å off its own minimum, or still the last one's. One k-point can split bonds that should be equal, by as much as 6% for a soft centre in a narrow gap, and so a splitting of that size doesn't show a real distortion. A guest's move off its site may be false too. Orbitals are Kohn–Sham ones at the supercell's one k-point, which misses the band edges, and count from that functional's own valence-band top with no correction for the cell's charge, so they aren't transition levels. The nearest atoms needn't all be bonded.", "host_band_edges_on_r²SCAN's_structure_with_the_mean_potentials_aligned": {"r²SCAN": {"valence_band_top_eV": 0.0, "conduction_band_bottom_eV": 1.85}, "HSE06": {"valence_band_top_eV": -0.25, "conduction_band_bottom_eV": 2.01}}, "host_static_permittivity_in_r²SCAN_principal_values": [11.4, 11.4, 11.4], "r²SCAN": {"moments_and_shares": "within VASP's atomic spheres", "nearest_atoms_of_the_replaced_atom_Å": {"P": [2.36, 2.36, 2.36, 2.36]}, "by_charge": {"-1": {"nearest_atoms_Å": {"P": [2.34, 2.35, 2.35, 2.35]}, "guest_off_its_site_Å": 0.01, "largest_move_of_a_host_atom_Å": 0.04, "the_cell's_moment_μB": 0, "highest_filled_orbital": {"eV": 0.03, "percent_on_the_guest": 4}, "lowest_empty_orbital": {"eV": 2.3, "percent_on_the_guest": 1}}}}, "HSE06": {"moments_and_shares": "Hirshfeld's and Voronoi's, in our DFT code", "nearest_atoms_of_the_replaced_atom_Å": {"P": [2.36, 2.36, 2.36, 2.36]}, "by_charge": {"-1": {"nearest_atoms_Å": {"P": [2.35, 2.35, 2.35, 2.35]}, "guest_off_its_site_Å": 0.0, "largest_move_of_a_host_atom_Å": 0.04, "the_cell's_moment_μB": 0, "highest_filled_orbital": {"eV": -0.05, "percent_on_the_guest": 3}, "lowest_empty_orbital": {"eV": 2.73, "percent_on_the_guest": 1}}}}, "DD-RSH-CAM": {"moments_and_shares": "Hirshfeld's and Voronoi's, in our DFT code", "nearest_atoms_of_the_replaced_atom_Å": {"P": [2.36, 2.36, 2.36, 2.36]}, "by_charge": {"-1": {"nearest_atoms_Å": {"P": [2.36, 2.36, 2.36, 2.36]}, "guest_off_its_site_Å": 0.01, "largest_move_of_a_host_atom_Å": 0.04, "the_cell's_moment_μB": 0, "highest_filled_orbital": {"eV": -0.04, "percent_on_the_guest": 2}, "lowest_empty_orbital": {"eV": 2.79, "percent_on_the_guest": 1}}}}}, "structure": {"host": {"relaxed_in": "r²SCAN", "relaxed_by": "our DFT code", "cell": {"a": 5.452}, "sites": [["Ga", "4a", 0, 0, 0], ["P", "4c", 0.25, 0.25, 0.25]], "starting_structure": "a measured one from the Crystallography Open Database"}, "defect_in_r²SCAN": {"supercell_vectors_Å": [[-8.178, 0.0, 8.178], [0.0, 8.178, 8.178], [-8.178, 8.178, 0.0]], "the_16_nearest_atoms_from_the_guest_by_charge_Å": {"-1": [["P", -1.35, 1.36, -1.35], ["P", 1.35, 1.36, 1.35], ["P", -1.36, -1.35, 1.36], ["P", 1.36, -1.35, -1.36], ["Ga", -2.71, 0.03, -2.71], ["Ga", -0.02, -2.7, 2.71], ["Ga", -2.71, -2.71, 0.02], ["Ga", 2.72, -2.7, -0.03], ["Ga", 0.03, -2.7, -2.72], ["Ga", 2.72, 0.04, 2.71], ["Ga", -2.71, 2.72, -0.02], ["Ga", -2.71, -0.01, 2.72], ["Ga", -0.02, 2.72, -2.71], ["Ga", 0.03, 2.72, 2.71], ["Ga", 2.72, -0.01, -2.72], ["Ga", 2.72, 2.72, 0.02]]}}}, "notes": {"on all the methods": ["Charges from +1 to −1 were calculated, in a supercell of 54 atoms whose images lie 11.6 Å apart. There, at one mean-value k-point, away from Γ, VASP relaxed 15 defect structures with PBEsol, and then, with r²SCAN, the best at each charge that the defect held. A relaxation stops, often at its first step in the second functional, once it is predicted to gain under 4 meV more in the first or 8 meV in the second (16 after its first step), and that gain is counted. One that runs out of steps may have up to 50 meV left. The size correction (after Kumagai and Oba) uses a static permittivity of 11.4. Of the structures in PBEsol, 4 began from random distortions, at a charge of −1. Where PBEsol left other forms near the best there, the lowest few were relaxed in r²SCAN too. Last, one in PBEsol began from the best structure of a nearby charge. That stage found no clearly lower state that is counted.", "Only the nearest neighbours are listed, so longer bonds may be left out.", "Every value leaves out spin–orbit coupling, which in r²SCAN narrows the host's gap by 0.03 eV (1%).", "The host was relaxed with its symmetry kept. On a coarser k-mesh that both codes took, VASP's gap with the supercell's PAW files differs from our DFT code's in HSE06 by +0.000 eV (+0.0%), and in DD-RSH-CAM by +0.011 eV (+0.5%).", "DD-RSH-CAM's share of exact exchange comes from the electronic permittivity in r²SCAN, and wasn't made self-consistent. Fitted to the screening in the random-phase approximation on r²SCAN's bands, its inverse range is 1.25 Å⁻¹.", "The search can still miss a lower structure. In 91 settled defects of a random sample, twelve further random starting structures at each charge that they held lowered the least energy at some Fermi level by over 0.1 eV in 11, in r²SCAN's first supercell. The median of those falls was 0.4 eV (17% of the gap), and the largest 1.9 eV. Counting unstable charges too, 27 of 424 states fell by over 0.1 eV. This record's values include no such further random structures.", "To scale any error here, 0.1 eV is 4.4% of this crystal's gap in HSE06. The tests and other runs of ours that the methods' notes cite mostly used earlier builds of the programs."], "on r²SCAN": ["Aligned by the mean electrostatic potential, HSE06's valence-band top lies 0.25 eV below r²SCAN's, and its conduction-band bottom 0.16 eV above r²SCAN's, whose gap is 1.85 eV with the supercell's settings. Unless it is said below, a deep level stays put while those edges move, so its depth changes by that edge's shift.", "With r²SCAN, VASP also relaxed the states that are stable or nearly so in a larger supercell, of 128 atoms whose images lie 15.4 Å apart, and corrected them likewise. That changed their energies by 0.00 eV at −1. The results include those changes, while the structures are the first cell's. Any other charge takes the change of the nearest one that was repeated. Counting from the valence-band top, the first cell alone gave (0/−1) shallow, about 0.059 eV from the valence-band top by a hydrogen-like model.", "The level (0/−1) is shallow: no deeper state of its hole was found by a search that began in PBEsol, and a hydrogen-like model with a calculated band mass of 0.57 free-electron masses binds it by roughly 0.059 eV.", "At a charge of −1, it has 4 P at 2.35 Å, where Ga had 4 P at 2.36 Å.", "With the Fermi level at the valence-band top, the formation energy is 1.84 eV at a charge of +1. By these runs that charge is never stable, and in a larger cell the defect may not keep it.", "With the Fermi level less than 1.30 eV below the conduction-band bottom its energy is below zero, so it would form until it had pushed the Fermi level back.", "The chemical potentials rest on energies at 0 K in r²SCAN, by our DFT code, of the elements, the host and any competing phases, each relaxed within its symmetry and searched for lower magnetic states in small cells. Those phases were picked from lists of known and predicted crystals by earlier calculations and learned potentials' estimates, so one may have been missed. Unmeasured cells that seem to be only the host with a little of the guest weren't counted."], "on HSE06": ["Our DFT code then relaxed the perfect cell and three of the defect's structures in HSE06, on the same lattice. The perfect cell's atoms hardly moved. The valence-band top is the perfect cell's highest level, moved by HSE06's step from its k-point to the true top, and the gap of 2.3 eV is HSE06's by our DFT code.", "At each structure's end our DFT code searched for a lower electronic state, with the net spin free. The atoms were held in that search, so it can miss a state that is lower only once they have moved. For the states that count it found none more than 0.03 eV lower.", "With r²SCAN, VASP also relaxed the states that are stable or nearly so in a larger supercell, of 128 atoms whose images lie 15.4 Å apart, and corrected them likewise. That changed their energies by 0.00 eV at −1. HSE06 wasn't run in that cell, and its energies at those charges are given the same changes. Any other charge takes the change of the nearest one that was repeated.", "As the Fermi level rises through the gap, the defect's charge goes from 0 to −1. (0/−1) is shallow: no deeper state of its hole was found, and a hydrogen-like model with a calculated band mass of 0.57 free-electron masses binds it by roughly 0.059 eV. No positive state was found to be stable in the gap (though the crossing (+1/−1) lies only 0.41 eV inside the valence band).", "Counting from the valence-band top, the study from r²SCAN's energies, in the same gap, has (0/−1) shallow, about 0.059 eV from the valence-band top by a hydrogen-like model.", "At a charge of −1, it has 4 P at 2.35 Å, where Ga had 4 P at 2.36 Å.", "In HSE06 some of the charge is in a band at a charge of 0, so that state is left out.", "The defect's own relaxation in HSE06 gained 0.04 eV at +1 and 0.00 eV at −1.", "These further numbers aren't settled. A state at a charge of 0 isn't counted, since some of the charge is in a band. If it is counted, then by HSE06's own states, at +1, 0 and −1, (0/−1) lies 0.21 eV above the valence-band top. The energy of so spread a hole depends on the cell. At its one k-point, the perfect crystal's highest filled level lies 0.18 eV below the valence-band top, and the hole gains up to 0.12 eV by exchange with itself.", "A shallow level's depth isn't the hybrid's own, since the model takes the mass and permittivity that the study in r²SCAN used."], "on DD-RSH-CAM": ["Our DFT code then relaxed the perfect cell and three of the defect's structures in DD-RSH-CAM, on the same lattice. The perfect cell's atoms hardly moved. The valence-band top is the perfect cell's highest level, moved by DD-RSH-CAM's step from its k-point to the true top, and the gap of 2.3 eV is DD-RSH-CAM's by our DFT code. DD-RSH-CAM's share of exact exchange falls from 100% at short range to 11% at long range, which is the inverse of the crystal's electronic permittivity, and is half way between at 0.4 Å.", "At each structure's end our DFT code searched for a lower electronic state, with the net spin free. The atoms were held in that search, so it can miss a state that is lower only once they have moved. For the states that count it found none more than 0.03 eV lower.", "With r²SCAN, VASP also relaxed the states that are stable or nearly so in a larger supercell, of 128 atoms whose images lie 15.4 Å apart, and corrected them likewise. That changed their energies by 0.00 eV at −1. DD-RSH-CAM wasn't run in that cell, and its energies at those charges are given the same changes. Any other charge takes the change of the nearest one that was repeated.", "As the Fermi level rises through the gap, the defect's charge goes from 0 to −1. (0/−1) is shallow: no deeper state of its hole was found, and a hydrogen-like model with a calculated band mass of 0.57 free-electron masses binds it by roughly 0.059 eV. No positive state was found to be stable in the gap (though the crossing (+1/−1) lies only 0.33 eV inside the valence band).", "Counting from the valence-band top, the study from r²SCAN's energies, in HSE06's gap of 2.3 eV, has (0/−1) shallow, about 0.059 eV from the valence-band top by a hydrogen-like model.", "At a charge of −1, it has 4 P at 2.36 Å, where Ga had 4 P at 2.36 Å.", "At a charge of +1 it can rearrange, but the best such structure that was found misses being stable by 0.72 eV where it comes nearest: it has 4 P at 2.27 to 2.75 Å, where Ga had 4 P at 2.36 Å, and lies 0.7 Å off the site, and one P atom has moved 1.0 Å towards the defect's site, and two P have formed a bond of 2.33 Å.", "In DD-RSH-CAM some of the charge is in a band at a charge of 0, so that state is left out.", "The defect's own relaxation in DD-RSH-CAM gained 0.06 eV at +1 and 0.01 eV at −1.", "These further numbers aren't settled. A state at a charge of 0 isn't counted, since some of the charge is in a band. If it is counted, then by DD-RSH-CAM's own states, at +1, 0 and −1, (0/−1) lies 0.30 eV above the valence-band top. The energy of so spread a hole depends on the cell. At its one k-point, the perfect crystal's highest filled level lies 0.17 eV below the valence-band top, and the hole gains up to 0.19 eV by exchange with itself.", "A shallow level's depth isn't the hybrid's own, since the model takes the mass and permittivity that the study in r²SCAN used."]}, "run_times": ["HSE06 single point, with a search for lower states, in our DFT code (54 atoms): 87 s on 8 vCPUs (AMD EPYC).", "HSE06 relaxation, with a search for lower states, in our DFT code, 4 runs (54 atoms): 44 to 462 s each on 8 vCPUs (AMD EPYC, Intel Xeon).", "HSE06 band edges of the host in our DFT code (2 atoms): 6 s on 16 vCPUs (AMD EPYC).", "DD-RSH-CAM single point, with a search for lower states, in our DFT code (54 atoms): 125 s on 8 vCPUs (AMD EPYC).", "DD-RSH-CAM relaxation, with a search for lower states, in our DFT code, 4 runs (54 atoms): 57 to 504 s each on 8 vCPUs (AMD EPYC, Intel Xeon).", "DD-RSH-CAM band edges of the host in our DFT code (2 atoms): 6 s on 16 vCPUs (AMD EPYC).", "HSE06 single point of a reference in our DFT code, 2 runs (2 to 4 atoms): 15 to 23 s each on 8 vCPUs (AMD EPYC).", "r²SCAN single point, with a search for lower states, in our DFT code, 2 runs (54 atoms): 28 to 35 s each on 8 vCPUs (AMD EPYC).", "r²SCAN single point of a reference in our DFT code, 2 runs (2 to 4 atoms): 3 to 6 s each on 8 vCPUs (AMD EPYC)."]}